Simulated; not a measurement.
{"formula": "CaRhN", "space_group": "P4_2/mmc", "property": "band gap", "method": {"name": "HSE06, without phonons or spin–orbit coupling", "program": "dft", "known_error": "In our tests HSE06 closed several narrow gaps, of up to 0.3 eV, and an optical one of 0.75 eV. A zero can also be false where the real crystal has a lower symmetry."}, "notes": ["The calculation keeps the crystal's symmetry, so it could miss a gap that needs orbitals or charges to order, or atoms to pair."], "structure": {"cell": {"a": 3.736, "c": 6.938}, "sites": [["Ca", "2e", 0, 0, 0.25], ["Rh", "2b", 0.5, 0.5, 0], ["N", "2c", 0, 0.5, 0]], "relaxed_in": "r²SCAN", "starting_structure": "a calculated one from the Alexandria database"}, "values": {"band_gap_eV": 0.0}, "ground_state": {"method": "r²SCAN", "program": "dft", "energy_above_hull_meV_per_atom": 0, "band_gap_eV": 0.0, "magnetic_order": "none"}, "run_times": {"this_property": ["HSE06 single point with band energies (6 atoms, 144 k-points, bands at 7 k-points): 13 s on 16 vCPUs (Intel Xeon).", "HSE06 single point (6 atoms, 144 k-points): 21 s on 16 vCPUs (Intel Xeon).", "Together these used 9.1 vCPU-minutes."]}}